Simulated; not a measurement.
{"material": "amorphous SiO₂/largely crystalline HfO₂ with an oxide layer of 75% Ho and 25% Ge", "family": "dipole layers between amorphous silica and largely crystalline hafnia", "design": {"dopant": "Ho", "codopant": "Ge", "share": 25}, "added_cations_1e14_per_cm2": {"Ge": 1.81, "Ho": 5.44}, "method": "Learned potentials made this structure. NEP89 quenched the two films, and PET-MAD relaxed them, and then, with every mass set to 25 u, melted the middle of the stack at 5000 K, held it at 3200 K for 4.5 ps, cooled it to 1400 K in 9 ps and then to 100 K, and relaxed it. r²SCAN in our DFT code at 500 eV (PAW, Γ point, dipole correction) then relaxed it for up to 12 steps, towards 0.12 eV/Å. Atoms tagged 0 stayed where the potentials put them, and those tagged 2 moved as one body. The undoped stacks' and crystalline oxides' values were calculated beforehand in our DFT code, with the same PAW files. A threshold shift is the vacuum step of a blank, which is the same stack with a layer of HfO₂, less this stack's. The learned potential is poor for open 4f shells, so it melted Y in place of Ho, and only the DFT relaxation tells the two apart. There Ho is trivalent, with its 4f electrons held in the core, so their levels are left out of the gap.", "check_against_measurements": "This method missed its check: for six elements, differences between mean shifts were 0.32 V off, where 0.25 was allowed and predicting no change gives 0.44. That supports a large change's direction, and not its size. The other quantities are unchecked. No measured shift was compared for Ge. No measured shift was compared for Ho.", "limits": "There is no silicon channel, gate metal or fixed charge, and the layer was put at the interface by hand. The potentials have no explicit long-range electrostatics. PET-MAD's energies favour large dipoles more than r²SCAN's do, so it probably exaggerates differences between layers. The slab's free faces can set its gap. The melt's height is fixed by an assumed volume for each oxide, which the added thickness mostly repeats.", "note": "This is one small glass. Its step scatters from glass to glass by 0.6 to 1.2 V, depending on the layer, so only the mean of many is a prediction. A state's shares are as our DFT code divides it among the atoms, and another division would give other shares.", "caution": "Some of these results are doubtful; see the notes after them.", "zero_of_the_shifts": "The blank only adds HfO₂ to HfO₂, which should shift nothing, yet its vacuum step lies 0.26 ± 0.05 V from that of the stack with no layer, for an unknown cause. So the zero of these shifts is unsure by about that much, and those from the blank were mostly more negative than the measured ones.", "threshold_shift_of_all_cells_V": {"mean": -0.332, "standard_error": 0.077, "cells": 127, "mean_from_the_stack_with_no_layer": -0.067}, "r2SCAN": {"vacuum_step_hafnia_less_silica_eV": -0.449, "slab_gap_eV": 4.496, "highest_filled_state_shares": {"O": 0.95, "Si": 0.0, "Hf": 0.03, "Ho": 0.01, "Ge": 0.01}, "lowest_empty_state_shares": {"O": 0.53, "Si": 0.13, "Hf": 0.32, "Ho": 0.01, "Ge": 0.01}, "threshold_shift_V": -0.94, "largest_force_left_eV_per_angstrom": 0.078, "dopants": {"Ge": {"effective_coordination_number": 4.12, "oxygen_bond_angstrom": 1.784, "share_of_its_oxygens_on_Si": 0.11, "share_of_its_oxygens_on_Hf": 0.67}, "Ho": {"effective_coordination_number": 5.34, "oxygen_bond_angstrom": 2.241, "share_of_its_oxygens_on_Si": 0.36, "share_of_its_oxygens_on_Hf": 0.56}}, "Si_O_Si_bridges": 43, "oxygens_on_one_Si": 9, "O_O_bonds": 0}, "structure_from_the_learned_potentials": {"cell_angstrom": [10.5, 10.5, 29.0], "elements": "O O O Si O O Si Si O O O O O O Si O O Si Si O O O Si O O Si Si Si Si O O O Si Si O O O O O O O O O Si O Si O O O O O O Si Si Si O Si O Si O Si O O Si O Si Si O O O O O O O Hf O O O Hf O O O Hf O O O O Hf Hf Hf O Hf Hf Hf O Hf Hf O Hf O Hf Hf O O O Hf Hf O O O O O Hf O O O Hf O O O Hf Hf O Hf O Hf Hf O O O O O O O O O Hf O O O O O O O O O O Ho O O Ho O Ge O O Ho Ho O O Ge Ho O O O Ho", "tags": "001010111011001110000110000011110101011110001100110011000111111100001100212122211211121222112121112111212212211112122212222121111112221122221212111111111111111111111", "positions_angstrom": [[1.993, 1.491, 8.836], [4.124, 2.274, 7.439], [1.673, 10.123, 11.827], [9.264, 4.665, 5.915], [8.85, 8.785, 9.884], [5.684, 2.677, 5.408], [4.226, 10.381, 9.368], [3.854, 4.223, 11.078], [7.936, 0.62, 10.279], [8.797, 4.752, 7.469], [7.487, 0.986, 15.931], [0.772, 5.612, 9.486], [2.145, 7.383, 7.899], [10.11, 0.345, 8.591], [6.519, 5.578, 10.675], [9.996, 4.495, 11.759], [3.327, 3.656, 9.679], [0.971, 0.713, 7.828], [4.201, 2.12, 5.833], [4.209, 0.537, 5.471], [8.827, 8.846, 5.924], [4.615, 3.127, 11.959], [8.696, 10.226, 9.193], [0.707, 1.694, 6.546], [6.186, 9.282, 5.904], [2.077, 8.446, 6.666], [9.853, 7.606, 6.234], [4.667, 9.713, 6.292], [5.038, 1.864, 12.926], [1.652, 10.219, 14.326], [8.94, 6.188, 10.135], [6.779, 4.667, 9.32], [0.854, 7.152, 8.864], [9.944, 4.934, 10.159], [7.365, 2.613, 7.538], [4.928, 5.439, 10.887], [4.688, 10.034, 7.88], [6.839, 7.176, 10.752], [2.589, 7.646, 12.146], [1.037, 8.195, 10.1], [3.73, 0.907, 13.162], [10.065, 7.369, 7.86], [2.804, 2.816, 5.26], [7.881, 3.848, 8.456], [3.468, 9.159, 10.07], [7.78, 0.999, 11.865], [1.689, 9.894, 7.271], [1.978, 3.761, 7.537], [1.639, 6.011, 14.104], [9.093, 7.765, 12.308], [3.549, 8.567, 5.991], [7.71, 10.076, 7.928], [2.102, 0.706, 13.1], [2.795, 6.246, 12.984], [2.926, 2.761, 8.406], [8.186, 3.61, 5.241], [1.425, 3.113, 6.152], [4.557, 1.189, 10.063], [8.558, 3.942, 12.391], [8.796, 0.206, 12.802], [8.456, 7.568, 10.87], [8.11, 2.571, 11.771], [6.23, 0.915, 12.362], [2.219, 8.788, 11.062], [9.304, 6.249, 5.498], [7.235, 2.443, 5.916], [7.643, 9.903, 6.317], [7.726, 0.898, 5.625], [9.167, 3.636, 9.515], [2.682, 4.951, 11.96], [0.268, 4.088, 5.581], [0.856, 7.983, 5.683], [8.199, 4.816, 23.706], [9.306, 8.39, 20.058], [1.655, 3.063, 23.33], [6.756, 8.306, 19.891], [8.197, 1.317, 23.702], [0.183, 10.065, 21.945], [9.57, 8.314, 22.231], [1.572, 1.236, 19.977], [3.991, 3.111, 18.073], [0.181, 3.066, 21.943], [5.309, 8.304, 18.214], [6.46, 10.02, 18.043], [9.132, 3.072, 18.164], [2.906, 10.071, 21.747], [4.054, 8.273, 20.012], [1.655, 10.064, 23.332], [1.656, 6.563, 23.326], [6.906, 6.564, 23.334], [1.478, 8.056, 16.531], [2.794, 2.933, 19.685], [4.322, 8.316, 22.228], [2.591, 10.011, 19.649], [2.95, 8.316, 23.698], [7.85, 10.005, 19.655], [8.034, 6.692, 19.561], [7.009, 4.903, 15.99], [6.902, 3.064, 23.331], [1.525, 8.231, 19.492], [7.81, 3.121, 19.647], [10.425, 4.823, 18.039], [0.507, 1.315, 23.758], [1.161, 3.212, 18.541], [2.95, 4.814, 23.696], [9.569, 1.314, 22.231], [0.088, 1.454, 18.488], [5.758, 8.318, 23.759], [5.431, 3.063, 21.94], [4.137, 1.348, 20.024], [9.324, 1.286, 20.082], [6.546, 2.973, 17.835], [5.362, 1.244, 18.261], [2.908, 6.566, 21.742], [4.274, 6.37, 18.149], [5.434, 6.566, 21.944], [4.317, 1.314, 22.231], [0.508, 4.817, 23.756], [9.352, 4.868, 20.032], [8.157, 10.065, 21.747], [6.905, 10.064, 23.33], [9.567, 4.815, 22.231], [8.2, 8.314, 23.704], [5.874, 5.0, 17.653], [0.509, 8.312, 23.757], [2.878, 6.558, 19.602], [0.166, 8.402, 17.968], [6.791, 1.333, 19.795], [1.302, 10.305, 17.94], [10.179, 4.439, 16.161], [6.796, 4.9, 19.551], [8.156, 6.564, 21.748], [0.184, 6.564, 21.937], [5.757, 4.814, 23.755], [10.095, 1.411, 16.409], [9.196, 10.047, 18.041], [4.32, 4.814, 22.226], [5.756, 1.314, 23.757], [2.903, 3.06, 21.743], [2.948, 1.316, 23.706], [3.613, 4.76, 20.187], [8.153, 3.068, 21.746], [1.686, 5.824, 18.145], [5.436, 10.066, 21.938], [7.249, 4.95, 12.072], [4.218, 1.328, 16.319], [9.516, 6.706, 18.07], [0.706, 3.909, 14.187], [4.483, 4.607, 16.047], [2.187, 3.388, 15.635], [5.828, 4.835, 14.183], [3.948, 10.081, 18.2], [8.892, 0.094, 16.284], [4.276, 8.235, 16.359], [6.76, 6.849, 17.862], [2.937, 6.445, 16.11], [2.828, 9.896, 16.201], [9.468, 9.129, 15.582], [5.537, 2.723, 14.216], [3.701, 2.995, 16.274], [8.276, 3.064, 16.052], [4.166, 6.254, 13.848], [8.821, 3.833, 13.954], [1.298, 2.075, 13.065], [10.109, 9.248, 13.503]]}, "structure_after_r2SCAN": {"cell_angstrom": [10.5, 10.5, 29.0], "elements": "O O O Si O O Si Si O O O O O O Si O O Si Si O O O Si O O Si Si Si Si O O O Si Si O O O O O O O O O Si O Si O O O O O O Si Si Si O Si O Si O Si O O Si O Si Si O O O O O O O Hf O O O Hf O O O Hf O O O O Hf Hf Hf O Hf Hf Hf O Hf Hf O Hf O Hf Hf O O O Hf Hf O O O O O Hf O O O Hf O O O Hf Hf O Hf O Hf Hf O O O O O O O O O Hf O O O O O O O O O O Ho O O Ho O Ge O O Ho Ho O O Ge Ho O O O Ho", "tags": "001010111011001110000110000011110101011110001100110011000111111100001100212122211211121222112121112111212212211112122212222121111112221122221212111111111111111111111", "positions_angstrom": [[1.993, 1.491, 8.836], [4.124, 2.274, 7.439], [1.569, 10.156, 11.68], [9.264, 4.665, 5.915], [8.878, 8.803, 9.87], [5.684, 2.677, 5.408], [4.261, 10.36, 9.383], [3.882, 4.299, 11.01], [7.864, 0.595, 10.274], [8.797, 4.752, 7.469], [7.417, 1.059, 15.623], [0.783, 5.609, 9.47], [2.145, 7.383, 7.899], [10.11, 0.345, 8.591], [6.518, 5.626, 10.612], [9.972, 4.52, 11.722], [3.375, 3.642, 9.655], [0.971, 0.713, 7.828], [4.201, 2.12, 5.833], [4.209, 0.537, 5.471], [8.827, 8.846, 5.924], [4.717, 3.265, 11.921], [8.688, 10.243, 9.194], [0.707, 1.694, 6.546], [6.186, 9.282, 5.904], [2.077, 8.446, 6.666], [9.853, 7.606, 6.234], [4.667, 9.713, 6.292], [4.899, 1.906, 12.846], [1.533, 10.326, 14.156], [8.944, 6.202, 10.081], [6.774, 4.691, 9.279], [0.854, 7.152, 8.864], [9.945, 4.944, 10.128], [7.365, 2.613, 7.538], [4.919, 5.532, 10.788], [4.688, 10.034, 7.88], [6.85, 7.218, 10.684], [2.475, 7.687, 12.134], [1.002, 8.209, 10.064], [3.578, 0.985, 12.918], [10.065, 7.369, 7.86], [2.804, 2.816, 5.26], [7.881, 3.848, 8.456], [3.46, 9.152, 10.068], [7.727, 1.029, 11.85], [1.689, 9.894, 7.271], [1.978, 3.761, 7.537], [1.613, 5.922, 14.017], [9.09, 7.738, 12.274], [3.549, 8.567, 5.991], [7.71, 10.076, 7.928], [1.943, 0.79, 12.905], [2.73, 6.253, 12.897], [2.926, 2.761, 8.406], [8.186, 3.61, 5.241], [1.425, 3.113, 6.152], [4.632, 1.151, 10.082], [8.528, 3.952, 12.314], [8.736, 0.203, 12.769], [8.467, 7.578, 10.829], [8.07, 2.591, 11.671], [6.193, 1.029, 12.436], [2.169, 8.81, 11.017], [9.304, 6.249, 5.498], [7.235, 2.443, 5.916], [7.643, 9.903, 6.317], [7.726, 0.898, 5.625], [9.167, 3.638, 9.497], [2.668, 4.994, 11.834], [0.268, 4.088, 5.581], [0.856, 7.983, 5.683], [8.031, 4.834, 23.451], [9.15, 8.425, 19.814], [1.487, 3.081, 23.075], [6.612, 8.321, 19.641], [8.029, 1.335, 23.447], [0.016, 10.082, 21.69], [9.402, 8.332, 21.976], [1.456, 1.255, 19.701], [3.835, 2.956, 17.719], [0.014, 3.084, 21.688], [5.206, 8.333, 17.992], [6.363, 10.031, 17.777], [9.028, 3.116, 17.949], [2.739, 10.089, 21.492], [3.909, 8.282, 19.783], [1.488, 10.082, 23.077], [1.488, 6.581, 23.071], [6.739, 6.582, 23.079], [1.389, 8.098, 16.201], [2.716, 2.947, 19.395], [4.154, 8.334, 21.973], [2.438, 10.007, 19.399], [2.782, 8.334, 23.443], [7.724, 10.025, 19.407], [7.93, 6.727, 19.303], [6.894, 4.911, 15.748], [6.735, 3.082, 23.076], [1.399, 8.237, 19.149], [7.671, 3.126, 19.402], [10.339, 4.877, 17.841], [0.339, 1.333, 23.503], [1.038, 3.276, 18.362], [2.782, 4.832, 23.441], [9.402, 1.332, 21.976], [-0.017, 1.506, 18.261], [5.591, 8.336, 23.504], [5.264, 3.081, 21.685], [4.011, 1.358, 19.796], [9.189, 1.321, 19.832], [6.426, 3.0, 17.595], [5.22, 1.241, 18.033], [2.74, 6.584, 21.487], [4.18, 6.408, 17.923], [5.266, 6.584, 21.689], [4.149, 1.332, 21.976], [0.341, 4.835, 23.501], [9.232, 4.923, 19.782], [7.99, 10.083, 21.492], [6.737, 10.082, 23.075], [9.4, 4.833, 21.976], [8.032, 8.332, 23.449], [5.759, 5.035, 17.427], [0.341, 8.33, 23.502], [2.761, 6.583, 19.361], [0.047, 8.468, 17.584], [6.661, 1.344, 19.55], [1.195, 10.343, 17.652], [10.153, 4.421, 15.977], [6.688, 4.928, 19.296], [7.988, 6.582, 21.493], [0.016, 6.582, 21.682], [5.59, 4.832, 23.5], [10.001, 1.485, 16.165], [9.082, 10.133, 17.806], [4.153, 4.832, 21.971], [5.588, 1.332, 23.502], [2.735, 3.078, 21.488], [2.781, 1.334, 23.451], [3.529, 4.767, 19.897], [7.986, 3.086, 21.491], [1.617, 5.848, 17.865], [5.268, 10.083, 21.683], [7.226, 4.974, 11.997], [4.276, 1.161, 16.074], [9.43, 6.76, 17.81], [0.668, 3.85, 14.083], [4.342, 4.632, 15.853], [2.245, 3.022, 15.2], [5.691, 4.879, 14.018], [3.834, 10.066, 17.999], [8.798, 0.171, 16.057], [4.163, 8.262, 16.141], [6.666, 6.87, 17.601], [2.874, 6.499, 15.962], [2.768, 9.938, 15.987], [9.43, 9.155, 15.472], [5.125, 2.761, 14.25], [3.822, 2.858, 15.814], [8.204, 3.106, 15.896], [4.126, 6.317, 13.7], [8.772, 3.788, 13.86], [1.11, 2.122, 12.742], [10.082, 9.255, 13.426]]}, "notes_on_the_results": {"known_limit": "Where our DFT code holds a lanthanide's 4f shell in the core, it uses pslibrary's PAW files with an added f projector. That projector was set by agreement with VASP, so a repeat in VASP isn't wholly independent. "}, "run_times": ["melt and quench of 2 cells with the learned potential PET-MAD, 64 runs (165 atoms): 2,125 to 6,753 s each on 4 vCPUs (AMD EPYC, Intel Xeon).", "r²SCAN relaxation in our DFT code, 128 runs (165 atoms): 125 to 867 s each on 16 vCPUs (AMD EPYC, Intel Xeon).", "HSE06 single point in our DFT code, 4 runs (165 atoms): 452 to 1,089 s each on 16 vCPUs (AMD EPYC, Intel Xeon)."]}